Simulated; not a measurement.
{"step": "Ti(N(CH3)2)2(NH2)Cl* + H* → Ti(N(CH3)2)2(NH2)* + HCl*", "face": "TiN(100)", "about": "Part of a network of reactions for the thermal atomic layer deposition of TiN on itself. The slab was cut from the crystal at rev-vdW-DF2's lattice (a = 4.230 Å), and is 6.4 Å thick, with its lowest 50% of atoms held and N and Ti outermost. In rev-vdW-DF2 it had the lowest surface energy of 6 endings with the film's own formula, of 6 low-index faces that aren't polar, each in its smallest cell. In rev-vdW-DF2's tests of this slab with Cl, CO and an adatom, a finer k-mesh than the energies' moved an energy of adsorption by up to 0.03 eV (1.4%), a wider cell (where the site was the same) by 0.010 eV (0.5%), and more held layers by 0.12 eV (6.2%), where the percentages are of those energies' mean size. Its low work function can bring the program's warning of density in the vacuum, but 7.5 Å more vacuum moved the energies of NH₃, NH₂ and Br by under 0.001 eV (0.1% of their binding). Vibrations are taken on a rigid slab, so by the reduced mass the stretch of a bond to one of its N, other than H's, can be a quarter or more too low.", "method": "Plane-wave PAW DFT in our DFT code. rev-vdW-DF2 made the structures and vibrations, from starts that learned potentials proposed, and r²SCAN+rVV10, optB88-vdW and RPBE are single points on those structures. optB88-vdW is close kin to rev-vdW-DF2, so their agreement shows little, and RPBE has no dispersion, so it binds large fragments too weakly. A star marks what is adsorbed. Each fragment is alone in its cell on a clean face, where a film that grows is crowded and rough. Energies are electronic, with no zero-point energy unless they say so. The slab is Ti48N48, with its lowest 48 atoms held, in a cell of 1.07 nm² by 25 Å, with a dipole correction. Its k-mesh is 2×2 shifted for structures and 3×3 for energies, which are extrapolated from a Gaussian smearing of 0.2 eV. Each energy had a search for lower electronic states. rev-vdW-DF2's also tested for a magnet, and the other methods have spin only where it found one. Wavenumbers are with the slab held still, so by the reduced mass the stretch of a bond to one of its atoms is too low, by up to about half where that atom is much the lighter. Reactants and products are each at their lowest found, and apart, from runs that aren't among those timed here. Atoms count as bonded within 1.22 times the sum of their covalent radii plus 0.1 Å, and hollows of different stacking aren't told apart.", "search": "The learned potential PET-MAD began 36 scans and 80 guesses with the bonds half made, and refined the lowest. Another learned potential climbed from 32 copies of the lowest tops. DFT tried 1 of the lowest paths, and a lower one may exist. Moves between sites and conformers are taken to be faster than the step. One calculator jumped between all these structures, which is the likely cause of any warning on its trajectory's energy.", "known_errors": ["Against 15 barriers of small molecules on Ru, Rh, Ir and NiAl, derived from measurements (three are those of functionals that match molecular beams, one of them RPBE), the mean absolute error was 0.41 eV (46% of the mean size) in rev-vdW-DF2, 0.50 (55%) in r²SCAN+rVV10, 0.35 (39%) in optB88-vdW and 0.16 (18%) in RPBE. On average rev-vdW-DF2 put the 7 from the gas 0.56 eV (77%) too low, the 5 splittings on the surface 0.29 eV (31%) too low and the 3 recombinations 0.28 eV (22%) too high. In rev-vdW-DF2, 29 differences between them of over 0.2 eV (0.87 on average) were 58% off, and 86% had the right sign. So rev-vdW-DF2 missed our pass mark (0.2 eV and 25%, with differences under 50% off and 85% right in sign). RPBE met it. Trends between faces are barely tested. No measured case had a halogen, a precursor or a large ligand, or was on Mo or a silicide.", "In all 26 whole reactions that were checked against tabulated enthalpies (of metal halides, carbonyls and RuO₄), all four methods put the way from the gaseous precursor to the film too far uphill, by a mean 1.6 to 1.9 eV a molecule (47% to 57% of the mean size). Their spread doesn't show this error, and how it's shared among the steps is unknown.", "A random 162 steps were searched again on PET-MAD alone, about three times as hard and from another seed. In rev-vdW-DF2 its top was over 0.1 eV lower (about 14% of a typical barrier) in 24, and that much higher in 11. Only 10 of the lower ones were converged saddles that lead to the products, and those were at most 0.5 eV lower.", "As a test of the program alone, VASP made r²SCAN+rVV10 single points on the same structures for 1099 steps of smaller fragments without spin. Its barriers differed from our DFT code's by a mean 0.004 eV (0.6% of their mean size), and by at most 0.03."], "outcome": "The top is a saddle that was converged on DFT's forces, with a negative curvature along its mode. DFT relaxations from its two sides gave the structures before and after it. Those could stop at 0.05 eV/Å, so either may be a shelf and no true minimum. It's the highest point of a path of several stages, not all of which DFT followed.", "top_above_the_reactants_eV": {"rev-vdW-DF2": 2.37, "r²SCAN+rVV10": 2.64, "optB88-vdW": 2.46, "RPBE": 2.33, "range": "0.31 eV, 13% of their mean size (0.27 eV without RPBE)"}, "rates": {"about": "By transition-state theory, at kT/h over the highest in free energy of the top and the two sides, with no tunnelling, diffusion or count of equivalent paths. Where two fragments meet, a constant is per site, and is to be multiplied by both coverages. The adsorbate's atoms vibrate harmonically on a rigid slab, with imaginary modes and those under 50 cm⁻¹ raised to that, which understates the entropy of what is loosely bound.", "°C": [200, 300, 400], "forward": {"rev-vdW-DF2_zero_point_change_to_the_top_eV": -0.12, "rev-vdW-DF2_prefactor_over_the_top_at_300_°C_per_s": "5.3e+13", "log10_rate_constant_per_s": {"rev-vdW-DF2": [-10.4, -6.1, -3.0], "r²SCAN+rVV10": [-13.2, -8.4, -5.0], "optB88-vdW": [-11.4, -6.9, -3.7], "RPBE": [-10.0, -5.7, -2.8], "range": [3.2, 2.7, 2.2], "range_without_RPBE": [2.8, 2.3, 2.0]}}}, "in_rev-vdW-DF2": {"apart": {"Ti(N(CH3)2)2(NH2)Cl*": "Ti to 1 N and 4 Ti; N to 1 Ti (×3); Cl to 1 Ti", "H*": "H to 1 Ti", "Ti(N(CH3)2)2(NH2)*": "Ti to 1 N and 4 Ti; N to 1 Ti (×3)"}, "along_the_path": {"before": {"eV_against_the_top_on_the_structures_mesh": -2.22, "parting_Ti1–Cl20_Å": 2.43, "forming_Cl20–H24_Å": 2.93, "bonded": "Ti to 1 N and 4 Ti; N to 1 Ti (×3); Cl to 1 Ti"}, "top": {"eV_against_the_top_on_the_structures_mesh": 0.0, "parting_Ti1–Cl20_Å": 2.44, "forming_Cl20–H24_Å": 1.56, "bonded": "Ti to 1 N and 4 Ti; N to 1 Ti (×3); Cl to 1 Ti"}, "after": {"eV_against_the_top_on_the_structures_mesh": -0.02, "parting_Ti1–Cl20_Å": 2.5, "forming_Cl20–H24_Å": 1.41, "bonded": "Ti to 1 N and 4 Ti; N to 1 Ti (×3)"}}, "at_the_top": {"bonds_to_the_slab_Å": {"Ti1–N(s)": [1.95], "Ti1–Ti(s)": [2.94, 2.95, 2.98, 3.0], "N6–Ti(s)": [2.24], "N15–Ti(s)": [2.23], "Cl20–Ti(s)": [2.91], "N21–Ti(s)": [2.19]}, "own_bonds_Å": {"Ti1–N6": 2.19, "C2–N6": 1.47, "N6–C7": 1.47, "Ti1–N15": 2.2, "C11–N15": 1.47, "N15–C16": 1.47, "Ti1–Cl20": 2.44, "Ti1–N21": 2.07, "Cl20–H24": 1.56}, "bader_charge_e": -0.57, "bader_charges_e": {"Ti1": 1.73, "C2": 0.3, "N6": -1.15, "C7": 0.31, "C11": 0.31, "N15": -1.15, "C16": 0.3, "Cl20": -0.5, "N21": -1.26}, "work_function_eV": {"clean": 3.17, "with_it": 3.24}, "d_band_centre_of_the_bonded_atoms_when_clean_eV": 0.79, "moment_of_the_cell_μB": 0.51, "largest_move_of_a_slab_atom_Å": 0.17, "wavenumbers_cm-1": "479i 63 91 96 103 130 155 159 171 186 200 209 238 244 257 262 277 280 308 325 327 331 350 373 382 408 423 493 502 528 544 582 609 899 907 1009 1010 1062 1063 1084 1087 1109 1112 1187 1189 1363 1364 1391 1393 1420 1421 1438 1440 1441 1449 1454 1475 1523 2818 2825 2834 2839 2878 2881 2884 2886 3012 3020 3055 3062 3400 3472", "structure_Å": "Ti1 0.00 0.00 1.99; C2 0.52 3.06 2.81; H3 0.58 2.97 3.91; H4 0.22 4.11 2.58; H5 1.52 2.89 2.39; N6 -0.47 2.12 2.24; C7 -1.75 2.55 2.82; H8 -2.60 2.04 2.35; H9 -1.90 3.63 2.66; H10 -1.78 2.38 3.92; C11 -0.59 -3.05 2.83; H12 -0.29 -4.11 2.69; H13 -1.58 -2.95 2.36; H14 -0.70 -2.90 3.92; N15 0.41 -2.15 2.24; C16 1.69 -2.61 2.80; H17 2.53 -2.05 2.39; H18 1.84 -3.69 2.57; H19 1.71 -2.51 3.90; Cl20 2.24 0.46 2.82; N21 -2.01 -0.44 2.18; H22 -2.28 -1.34 2.58; H23 -2.61 0.27 2.62; H24 2.25 0.76 4.35; Ti(s) 0.40 -2.15 0.01; Ti(s) -0.45 2.11 0.00; Ti(s) 2.12 0.41 -0.08; Ti(s) -2.17 -0.45 0.00; N(s) -0.02 -0.01 0.04"}}, "notes": ["HCl* has no energy, as it relaxed to Cl* + H*."], "doubts": ["Some of these results are doubtful; see the notes after them."], "notes_on_the_results": {"doubts": ["No minimum was found for HCl on this face, so the barrier leaves out the products. With HCl as a gas they lie 2.55 eV above the reactants in rev-vdW-DF2, and 0.18 eV above this top, so freeing it takes at least that much more."]}, "run_times": ["a search for a fragment's poses with the learned potential PET-MAD (119 atoms): 880 s on 16 vCPUs (Intel Xeon).", "a search for a step's saddles with the learned potential PET-MAD (120 atoms): 5,943 s on 16 vCPUs (Intel Xeon).", "rev-vdW-DF2 search for a saddle and its ends in our DFT code, with the learned potential PET-MAD choosing the steps (120 atoms): 3,344 s on 16 vCPUs (Intel Xeon).", "rev-vdW-DF2 relaxation of a slab in our DFT code (96 atoms): 72 s on 16 vCPUs (Intel Xeon).", "rev-vdW-DF2 single point on a slab in our DFT code, with a search for lower electronic states, 2 runs (96 atoms): 53 to 339 s each on 16 vCPUs (AMD EPYC, Intel Xeon).", "r²SCAN+rVV10 single point on a slab in our DFT code, with a search for lower electronic states (96 atoms): 141 s on 16 vCPUs (AMD EPYC).", "optB88-vdW single point on a slab in our DFT code, with a search for lower electronic states (96 atoms): 53 s on 16 vCPUs (AMD EPYC).", "RPBE single point on a slab in our DFT code, with a search for lower electronic states (96 atoms): 125 s on 16 vCPUs (Intel Xeon).", "searches for saddles and their ends with a learned potential, and not DFT (120 atoms): 20 s on one shared H100.", "rev-vdW-DF2 single point on a slab in our DFT code, with a search for lower electronic states (120 atoms): 453 s on 32 vCPUs (Intel Xeon).", "r²SCAN+rVV10 single point on a slab in our DFT code, with a search for lower electronic states (120 atoms): 691 s on 32 vCPUs (AMD EPYC).", "optB88-vdW single point on a slab in our DFT code, with a search for lower electronic states (120 atoms): 320 s on 32 vCPUs (Intel Xeon).", "RPBE single point on a slab in our DFT code, with a search for lower electronic states (120 atoms): 341 s on 32 vCPUs (AMD EPYC).", "rev-vdW-DF2 force constants of an adsorbate by finite differences in our DFT code, 4 runs (120 atoms): 1,056 to 4,920 s each on 16 vCPUs (AMD EPYC, Intel Xeon)."]}